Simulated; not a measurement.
{"formula": "Cs2KReO4", "space_group": "I-4", "property": "effective masses", "method": {"name": "r²SCAN without spin–orbit coupling or phonons, as the bare bands' conductivity masses, averaged over each edge's carriers at 300 K", "program": "The DFT code and BoltzTraP2 26.3.1", "known_error": "We have no test on bands as narrow as its holes', whose masses depend strongly on the functional, and whose real carriers often hop as small polarons, while in our tests the electrons' masses of 12 semiconductors were 8% off HSE06's."}, "notes": ["A carrier's mass is the harmonic mean over directions.", "The distance to the next band is the least at one k-point, among the states within 0.1 eV of the edge.", "Spin–orbit coupling on its heavy atoms can change the masses markedly.", "Coordinates of k are in the reciprocal axes of the conventional cell.", "The remaining notes are on the crystal's structure and ground state.", "The gap in r²SCAN is typically 20 to 30% too narrow, by our tests."], "structure": {"cell": {"a": 6.646, "c": 8.05}, "sites": [["Cs", "2a", 0, 0, 0], ["Cs", "2c", 0, 0.5, 0.25], ["K", "2b", 0, 0, 0.5], ["Re", "2d", 0, 0.5, 0.75], ["O", "8g", 0.1612, 0.2917, 0.6891]], "relaxed_in": "r²SCAN", "starting_structure": "a calculated one from the Alexandria database"}, "values": {"electron_mass_mₑ": 1.3, "electron_masses_by_direction_mₑ": {"in the ab plane": 1.2, "along c": 1.8}, "electron_density_of_states_mass_mₑ": 1.3, "effective_density_of_conduction_states_at_300_K_per_cm3": 3.6e+19, "conduction_bottom_at": "zone-boundary point k = (0, 0, 1)", "distance_to_the_next_conduction_band_eV": 0.36, "hole_mass_mₑ": 4.8, "hole_masses_by_direction_mₑ": {"in the ab plane": 14, "along c": 2.1}, "hole_density_of_states_mass_mₑ": 11, "effective_density_of_valence_states_at_300_K_per_cm3": 9.3e+20, "valence_top_at": "zone-boundary point k = (0.5, 0.5, 0.5)", "distance_to_the_next_valence_band_eV": 1.91}, "ground_state": {"method": "r²SCAN", "program": "dft", "energy_above_hull_meV_per_atom": 8, "magnetic_order": "none"}, "run_times": {"this_property": ["r²SCAN single point with band energies (8 atoms, 4×4×4 k-mesh, bands at 52 k-points): 18 s on 4 vCPUs (Intel Xeon).", "r²SCAN single point with band energies, 4 runs (8 atoms, 4×4×4 k-mesh): from 11 s (bands at 228 k-points) to 17 s (bands at 285 k-points) on 16 vCPUs (Intel Xeon), summing to 54 s.", "BoltzTraP2, band interpolation and Boltzmann transport (8 atoms, 4 bands, 525 irreducible k-points): 6 s on 4 vCPUs (AMD EPYC).", "Together these used 16 vCPU-minutes."]}}